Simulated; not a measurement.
{"step": "H2O* + O* → 2 OH*", "face": "Al₃Ta(110)", "about": "Part of a network of reactions for the thermal atomic layer deposition of Al3Ta on itself. The slab was cut from the crystal at rev-vdW-DF2's lattice (a = 3.846, c = 8.550 Å), and is 8.1 Å thick, with its lowest 57% of atoms held and Al outermost. In rev-vdW-DF2 it had the lowest surface energy of 23 endings of 9 low-index faces that aren't polar, each in its smallest cell, at chemical potentials midway between those of the film's equilibria with its two neighbouring solids. In rev-vdW-DF2's tests of this slab with Cl, CO and an adatom, a finer k-mesh than the energies' moved an energy of adsorption by up to 0.01 eV (0.7%), a wider cell (where the site was the same) by 0.01 eV (0.6%), and more held layers by 0.04 eV (2.3%), where the percentages are of those energies' mean size.", "method": "Plane-wave PAW DFT in our DFT code. rev-vdW-DF2 made the structures and vibrations, from starts that learned potentials proposed, and r²SCAN+rVV10, optB88-vdW and RPBE are single points on those structures. optB88-vdW is close kin to rev-vdW-DF2, so their agreement shows little, and RPBE has no dispersion, so it binds large fragments too weakly. A star marks what is adsorbed. Each fragment is alone in its cell on a clean face, where a film that grows is crowded and rough. Energies are electronic, with no zero-point energy unless they say so. The slab is Al66Ta18, with its lowest 48 atoms held, in a cell of 1.40 nm² by 25 Å, with a dipole correction. Its k-mesh is 2×2 shifted for structures and 3×3 for energies, which are extrapolated from a Gaussian smearing of 0.2 eV. Each energy had a search for lower electronic states. rev-vdW-DF2's also tested for a magnet, and the other methods have spin only where it found one. Wavenumbers are with the slab held still, so by the reduced mass the stretch of a bond to one of its atoms is too low, by up to about half where that atom is much the lighter. Reactants and products are each at their lowest found, and apart, from runs that aren't among those timed here. Atoms count as bonded within 1.22 times the sum of their covalent radii plus 0.1 Å, and hollows of different stacking aren't told apart.", "search": "The learned potential PET-MAD began 18 scans and 40 guesses with the bonds half made, and refined the lowest, which it also tried at 24 other places. Another learned potential climbed from 32 copies of the lowest tops. DFT tried 3 of the lowest paths, and a lower one may exist. Moves between sites and conformers are taken to be faster than the step. One calculator jumped between all these structures, which is the likely cause of any warning on its trajectory's energy.", "known_errors": ["Against 15 barriers of small molecules on Ru, Rh, Ir and NiAl, derived from measurements (three are those of functionals that match molecular beams, one of them RPBE), the mean absolute error was 0.41 eV (46% of the mean size) in rev-vdW-DF2, 0.50 (55%) in r²SCAN+rVV10, 0.35 (39%) in optB88-vdW and 0.16 (18%) in RPBE. On average rev-vdW-DF2 put the 7 from the gas 0.56 eV (77%) too low, the 5 splittings on the surface 0.29 eV (31%) too low and the 3 recombinations 0.28 eV (22%) too high. In rev-vdW-DF2, 29 differences between them of over 0.2 eV (0.87 on average) were 58% off, and 86% had the right sign. So rev-vdW-DF2 missed our pass mark (0.2 eV and 25%, with differences under 50% off and 85% right in sign). RPBE met it. Trends between faces are barely tested. No measured case had a halogen, a precursor or a large ligand, or was on Mo or a silicide.", "A random 162 steps were searched again on PET-MAD alone, about three times as hard and from another seed. In rev-vdW-DF2 its top was over 0.1 eV lower (about 14% of a typical barrier) in 24, and that much higher in 11. Only 10 of the lower ones were converged saddles that lead to the products, and those were at most 0.5 eV lower.", "As a test of the program alone, VASP made r²SCAN+rVV10 single points on the same structures for 1099 steps of smaller fragments without spin. Its barriers differed from our DFT code's by a mean 0.004 eV (0.6% of their mean size), and by at most 0.03."], "outcome": "The top is a saddle that was converged on DFT's forces, with a negative curvature along its mode. DFT relaxations from its two sides gave the structures before and after it. Those could stop at 0.05 eV/Å, so either may be a shelf and no true minimum.", "top_above_the_reactants_eV": {"rev-vdW-DF2": 0.19, "r²SCAN+rVV10": 0.28, "optB88-vdW": 0.2, "RPBE": 0.31, "range": "0.12 eV, 49% of their mean size (0.09 eV without RPBE)"}, "reaction_energy_eV": {"rev-vdW-DF2": -0.82, "r²SCAN+rVV10": -0.84, "optB88-vdW": -0.81, "RPBE": -0.88, "range": "0.07 eV, 8% of their mean size (0.03 eV without RPBE)", "signs": "agree"}, "rates": {"about": "By transition-state theory, at kT/h over the highest in free energy of the top and the two sides, with no tunnelling, diffusion or count of equivalent paths. Where two fragments meet, a constant is per site, and is to be multiplied by both coverages. The adsorbate's atoms vibrate harmonically on a rigid slab, with imaginary modes and those under 50 cm⁻¹ raised to that, which understates the entropy of what is loosely bound.", "°C": [200, 300, 400], "forward": {"rev-vdW-DF2_zero_point_change_to_the_top_eV": -0.12, "rev-vdW-DF2_prefactor_over_the_top_at_300_°C_per_s": "8.0e+11", "log10_rate_constant_per_s": {"rev-vdW-DF2": [11.1, 11.2, 11.3], "r²SCAN+rVV10": [10.2, 10.5, 10.7], "optB88-vdW": [11.0, 11.1, 11.2], "RPBE": [9.9, 10.2, 10.5], "range": [1.2, 1.0, 0.8], "range_without_RPBE": [0.9, 0.7, 0.6]}}, "backward": {"rev-vdW-DF2_zero_point_change_to_the_top_eV": -0.12, "rev-vdW-DF2_prefactor_over_the_top_at_300_°C_per_s": "5.4e+12", "log10_rate_constant_per_s": {"rev-vdW-DF2": [3.2, 4.9, 6.1], "r²SCAN+rVV10": [2.0, 3.9, 5.3], "optB88-vdW": [3.2, 4.8, 6.0], "RPBE": [1.4, 3.4, 4.8], "range": [1.8, 1.5, 1.3], "range_without_RPBE": [1.2, 1.0, 0.8]}}}, "in_rev-vdW-DF2": {"apart": {"H2O*": "O to 1 Al", "O*": "O to 2 Al and 1 Ta", "OH*": "O to 2 Al"}, "along_the_path": {"before": {"eV_against_the_top_on_the_structures_mesh": -0.27, "parting_O1–H3_Å": 1.0, "forming_H3–O4_Å": 1.98, "bonded": "O to 1 Al; O to 2 Al and 1 Ta"}, "top": {"eV_against_the_top_on_the_structures_mesh": 0.0, "parting_O1–H3_Å": 1.32, "forming_H3–O4_Å": 1.18, "bonded": "O to 1 Al; O to 2 Al and 1 Ta"}, "after": {"eV_against_the_top_on_the_structures_mesh": -0.43, "parting_O1–H3_Å": 3.58, "forming_H3–O4_Å": 0.98, "bonded": "O to 1 Al; O to 2 Al"}}, "at_the_top": {"bonds_to_the_slab_Å": {"O1–Al(s)": [1.9], "O4–Al(s)": [1.87, 1.91], "O4–Ta(s)": [2.5]}, "own_bonds_Å": {"O1–H2": 0.97, "H3–O4": 1.18}, "bader_charge_e": -1.76, "bader_charges_e": {"O1": -1.34, "H2": 0.55, "H3": 0.62, "O4": -1.58}, "work_function_eV": {"clean": 4.01, "with_it": 3.8}, "d_band_centre_of_the_bonded_atoms_when_clean_eV": 0.47, "largest_move_of_a_slab_atom_Å": 0.3, "wavenumbers_cm-1": "742i 137 202 303 346 418 457 649 795 1288 1392 3652", "structure_Å": "O1 0.00 0.00 1.78; H2 -0.62 0.09 2.53; H3 0.52 1.16 1.40; O4 0.86 2.14 0.85; Al(s) -0.36 -1.04 0.23; Ta(s) 0.98 0.90 -1.32; Al(s) -0.53 3.05 0.00; Al(s) 2.38 2.99 0.05"}}, "run_times": ["a search for a fragment's poses with the learned potential PET-MAD (87 atoms): 173 s on 16 vCPUs (AMD EPYC).", "a search for a step's saddles with the learned potential PET-MAD (88 atoms): 1,080 s on 16 vCPUs (AMD EPYC).", "rev-vdW-DF2 search for a saddle and its ends in our DFT code, with the learned potential PET-MAD choosing the steps, 2 runs (88 atoms): 486 to 814 s each on 16 vCPUs (AMD EPYC, Intel Xeon).", "rev-vdW-DF2 relaxation of a slab in our DFT code (84 atoms): 35 s on 16 vCPUs (AMD EPYC).", "rev-vdW-DF2 single point on a slab in our DFT code, with a search for lower electronic states, 3 runs (84 to 88 atoms): 18 to 1,094 s each on 16 vCPUs (AMD EPYC, Intel Xeon).", "r²SCAN+rVV10 single point on a slab in our DFT code, with a search for lower electronic states, 2 runs (84 to 88 atoms): 126 to 519 s each on 16 vCPUs (AMD EPYC, Intel Xeon).", "optB88-vdW single point on a slab in our DFT code, with a search for lower electronic states, 2 runs (84 to 88 atoms): 29 to 61 s each on 16 vCPUs (AMD EPYC).", "RPBE single point on a slab in our DFT code, with a search for lower electronic states, 2 runs (84 to 88 atoms): 28 to 58 s each on 16 vCPUs (AMD EPYC, Intel Xeon).", "searches for saddles and their ends with a learned potential, and not DFT (88 atoms): 18 s on one shared H100.", "rev-vdW-DF2 force constants of an adsorbate by finite differences in our DFT code (88 atoms): 334 s on 16 vCPUs (AMD EPYC)."]}